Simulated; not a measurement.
{"formula": "Tb5Si3B", "space_group": "P6_3/mcm", "property": "electric field gradients and quadrupole couplings", "method": {"name": "r²SCAN", "program": "our DFT code", "known_error": "In our tests on 74 crystals, 83 quadrupole couplings of various elements lay typically 10% from the measured ones, and within 25% four times in five, though small ones can be far off."}, "notes": ["The gradients are for atoms at rest. Vzz is the tensor's principal value of largest size. A coupling is the size of eQVzz/h, for the isotope's tabulated quadrupole moment Q (Stone, IAEA, INDC(NDS)-0833, 2021). A site's number counts its element's sites in the structure's order.", "In our tests on five metals of lanthanides with 4f in the core, each relaxed in both codes, our DFT code's and VASP's gradients at atoms other than the lanthanide and Pt differed by up to a quarter, and small ones and their asymmetries by more.", "Any hyperfine field from the 4f moments of Tb is left out.", "The remaining notes are on the crystal's structure and ground state.", "Tb is calculated as trivalent, with its 4f electrons held in the core, so their moment and levels are left out. Its PAW file is pslibrary's, regenerated with an added f projector that was set by agreement with VASP."], "caution": "Some of these results are doubtful; see the notes after them.", "structure": {"cell": {"a": 8.579, "c": 6.397}, "sites": [["Tb", "4d", "1/3", "2/3", 0], ["Tb", "6g", 0.2393, 0, 0.25], ["Si", "6g", 0.6005, 0, 0.25], ["B", "2b", 0, 0, 0]], "relaxed_in": "r²SCAN", "starting_structure": "a calculated one from the Materials Project"}, "values": {"sites": {"Tb1": {"Vzz_1e21_V_per_m2": null}, "Tb2": {"Vzz_1e21_V_per_m2": null}, "Si": {"Vzz_1e21_V_per_m2": 3.32, "asymmetry": 0.33}, "B": {"Vzz_1e21_V_per_m2": 0.57, "asymmetry": 0.0, "Vzz_axis": "along c", "isotope": "11B", "quadrupole_coupling_size_MHz": 0.56, "highest_NQR_line_MHz": 0.28}}}, "ground_state": {"method": "r²SCAN", "program": "our DFT code", "energy_above_hull_meV_per_atom": 166, "magnetic_order_without_4f_moments": "none"}, "notes_on_the_results": {"notes": ["In 10²¹ V/m², Vzz comes out as +3.69 (asymmetry 0.00) at Tb1 and −10.2 (asymmetry 0.37) at Tb2. That isn't given as a value, since the 4f electrons are frozen as a round shell, which leaves out their own gradient.", "By Löwdin's projections, B's p orbital along the axis of Vzz holds 0.73 electrons, and the two across it 0.84 each on average. These counts move charge from anions to cations, so they compare only between sites with like neighbours, and to about 0.03 electron. In our tests an imbalance of under 0.2 electron followed the gradient poorly.", "At Si, a coarser mesh of k-points may change the gradient by up to a quarter, or by 0.04 × 10²¹ V/m² where it is small."]}, "run_times": {"this_property": ["Our DFT code, r²SCAN single point with electric field gradients, 2 runs (18 atoms): 11 s (288 k-points) and 12 s (640 k-points) on 16 vCPUs (AMD EPYC).", "Our DFT code, r²SCAN single point (18 atoms, 288 k-points): 14 s on 16 vCPUs (AMD EPYC).", "Together these used 9.9 vCPU-minutes."]}}